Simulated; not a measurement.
{"formula": "NiPd3Ga", "space_group": "C2/m", "property": "Bader charges", "method": {"name": "r²SCAN, with Bader's analysis of the density", "program": "our DFT code", "known_error": "In our tests on over 100 crystals, our DFT code's and VASP's mean charges of an element differed by 0.01 e in the median, and by about 0.3 e at most, in perchlorates, where our DFT code's match a calculation with all the electrons."}, "notes": ["Sites are numbered by element in the order of the structure's list, and are given only where an element's atoms differ by 0.05 e or more.", "A Bader charge is not an oxidation state: in a salt it's usually smaller, and in an alloy it also counts how the atoms share the space.", "Our own script averages the atoms' charges, and gives any maximum of the density on a bond between two like atoms of a non-metal or metalloid to those atoms.", "Electrons between the atoms, as in an electride, count as an atom's unless the density has a maximum there.", "The remaining notes are on the crystal's structure and ground state.", "r²SCAN can give a metal moments that are too large, or that the real one lacks, and can choose the wrong order."], "caution": "The crystal's structure or ground state is in some doubt; see the notes after the results.", "structure": {"cell": {"a": 14.655, "b": 2.818, "c": 6.932, "beta": 103.69}, "sites": [["Ni", "4i", 0.2157, 0, 0.3594], ["Pd", "4i", 0.1971, 0, 0.8441], ["Pd", "4i", 0.4021, 0, 0.9118], ["Pd", "4i", 0.4036, 0, 0.4928], ["Ga", "4i", 0.0189, 0, 0.7606]], "relaxed_in": "r²SCAN", "starting_structure": "a calculated one from the Alexandria database"}, "values": {"mean_charges_e": {"Ni": 0.24, "Pd": -0.3, "Ga": 0.66}, "charges_of_unlike_sites_e": {"Pd1": -0.21, "Pd2": -0.34, "Pd3": -0.36}, "mean_basin_volumes_Å3": {"Ni": 11.0, "Pd": 15.7, "Ga": 11.4}}, "ground_state": {"method": "r²SCAN", "program": "our DFT code", "energy_above_hull_meV_per_atom": 85, "magnetic_order": "ferromagnetic", "kind_of_order_is_decided_in_this_method": false}, "notes_on_the_results": {"notes": ["The remaining notes are on the crystal's structure and ground state.", "The magnetic order is undecided, since the lowest states are too close to rank with confidence."]}, "run_times": {"this_property": ["Our DFT code, r²SCAN single point with Bader charges (10 atoms, 648 k-points, spin-polarised): 1.7 min on 16 vCPUs (Intel Xeon)."]}}